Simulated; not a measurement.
{"material": "amorphous SiO₂/largely crystalline HfO₂ with an oxide layer of 75% V and 25% Ti", "family": "dipole layers between amorphous silica and largely crystalline hafnia", "design": {"dopant": "V", "codopant": "Ti", "share": 25}, "added_cations_1e14_per_cm2": {"Ti": 1.81, "V": 5.44}, "method": "Learned potentials made this structure. NEP89 quenched the two films, and PET-MAD relaxed them, and then, with every mass set to 25 u, melted the middle of the stack at 5000 K, held it at 3200 K for 4.5 ps, cooled it to 1400 K in 9 ps and then to 100 K, and relaxed it. r²SCAN at 500 eV (PAW, Γ point, dipole correction) then relaxed it for up to 12 steps, towards 0.12 eV/Å. Atoms tagged 0 stayed where the potentials put them, and those tagged 2 moved as one body. The undoped stacks' and crystalline oxides' values were calculated beforehand in the DFT code, with the same PAW files. A threshold shift is the vacuum step of a blank, which is the same stack with a layer of HfO₂, less this stack's.", "check_against_measurements": "This method missed its check: for six elements, differences between mean shifts were 0.32 V off, where 0.25 was allowed and predicting no change gives 0.44. That supports a large change's direction, and not its size. The other quantities are unchecked. Measured with Ti alone, in other stacks: about +0.25 V for 1 nm of its oxide (Maeng et al., Applied Physics Letters 96, 082905, 2010). No measured shift was compared for V.", "limits": "There is no silicon channel, gate metal or fixed charge, and the layer was put at the interface by hand. The potentials have no explicit long-range electrostatics. PET-MAD's energies favour large dipoles more than r²SCAN's do, so it probably exaggerates differences between layers. The slab's free faces can set its gap. The melt's height is fixed by an assumed volume for each oxide, which the added thickness mostly repeats.", "note": "This is one small glass. Its step scatters from glass to glass by 0.6 to 1.2 V, depending on the layer, so only the mean of many is a prediction. A state's shares are as the DFT code divides it among the atoms, and another division would give other shares.", "zero_of_the_shifts": "The blank only adds HfO₂ to HfO₂, which should shift nothing, yet its vacuum step lies 0.26 ± 0.05 V from that of the stack with no layer, for an unknown cause. So the zero of these shifts is unsure by about that much, and those from the blank were mostly more negative than the measured ones. This layer's mean shift is negative from the blank and positive from the stack with no layer, so the calculation doesn't show which way it moves a threshold.", "threshold_shift_of_all_cells_V": {"mean": -0.222, "standard_error": 0.061, "cells": 125, "mean_from_the_stack_with_no_layer": 0.061}, "r2SCAN": {"vacuum_step_hafnia_less_silica_eV": -1.672, "slab_gap_eV": 2.281, "highest_filled_state_shares": {"O": 0.96, "Si": 0.0, "Hf": 0.04, "V": 0.0, "Ti": 0.0}, "lowest_empty_state_shares": {"O": 0.25, "Si": 0.02, "Hf": 0.0, "V": 0.72, "Ti": 0.0}, "threshold_shift_V": 0.054, "largest_force_left_eV_per_angstrom": 0.092, "dopants": {"Ti": {"effective_coordination_number": 4.02, "oxygen_bond_angstrom": 1.846, "share_of_its_oxygens_on_Si": 0.33, "share_of_its_oxygens_on_Hf": 0.44}, "V": {"effective_coordination_number": 3.95, "oxygen_bond_angstrom": 1.726, "share_of_its_oxygens_on_Si": 0.29, "share_of_its_oxygens_on_Hf": 0.46}}, "Si_O_Si_bridges": 43, "oxygens_on_one_Si": 10, "O_O_bonds": 0}, "structure_from_the_learned_potentials": {"cell_angstrom": [10.5, 10.5, 30.0], "elements": "O O O O Si O Si O O O O O Si O O Si Si Si O Si Si O O O Si O Si O O Si O O O Si O O O O O Si Si O O Si O O O O O Si Si O O O O O O Si Si O Si O O O Si Si O O Si O O Si O O Hf Hf O O O O O O O O O Hf Hf O Hf O Hf Hf Hf Hf O O Hf O Hf O O O O O O O O Hf Hf O Hf Hf Hf O O O Hf O O O O O O Hf O Hf O O O O O O Hf Hf O O O Hf O O O O Hf Hf O O V O O Ti V O O O O O O V O V O O O O V O O Ti O V O", "tags": "101100001101111010111001000011101101111100010001011101000000111001010010112112121122211212111222212212111212222211222221211211111212212111122212111111111111111111111111111", "positions_angstrom": [[4.814, 6.557, 10.838], [8.443, 6.073, 7.94], [7.517, 1.91, 20.469], [5.351, 10.466, 12.115], [9.724, 2.888, 8.421], [2.887, 0.908, 8.126], [4.263, 3.494, 7.093], [10.034, 6.24, 5.93], [0.492, 9.292, 10.339], [1.542, 9.071, 12.662], [4.219, 4.968, 6.427], [8.86, 5.632, 13.089], [3.393, 1.859, 9.37], [2.64, 5.075, 10.269], [3.273, 7.074, 12.896], [7.697, 0.242, 5.951], [2.533, 3.828, 11.311], [8.454, 5.959, 6.307], [6.832, 1.882, 11.042], [4.848, 6.806, 12.47], [4.429, 4.111, 13.492], [3.634, 6.554, 8.288], [2.22, 6.694, 6.124], [1.507, 4.164, 12.518], [1.938, 1.7, 7.039], [7.77, 4.581, 5.716], [6.352, 8.117, 6.21], [4.83, 7.526, 6.066], [9.064, 6.334, 10.535], [5.918, 0.573, 10.738], [7.592, 4.221, 9.848], [3.028, 2.708, 6.337], [8.894, 8.758, 9.02], [8.732, 5.31, 9.346], [8.655, 2.882, 7.234], [9.074, 2.023, 9.64], [5.792, 8.054, 12.961], [5.315, 5.472, 13.286], [2.33, 2.415, 10.486], [8.065, 2.836, 10.633], [7.491, 9.409, 8.594], [9.236, 10.458, 5.507], [0.541, 7.594, 8.025], [1.996, 7.626, 12.038], [6.641, 9.567, 5.478], [3.904, 3.24, 8.686], [10.012, 4.357, 9.056], [6.729, 9.944, 9.92], [6.643, 8.289, 7.793], [3.443, 6.437, 9.904], [8.908, 4.005, 13.393], [2.519, 7.654, 10.486], [7.672, 0.173, 7.585], [7.77, 7.195, 18.576], [0.144, 10.117, 7.792], [0.609, 8.67, 5.624], [5.844, 3.1, 6.922], [0.024, 8.908, 8.873], [0.727, 7.261, 6.424], [7.322, 1.73, 5.399], [9.543, 6.686, 12.044], [3.989, 3.651, 12.012], [0.676, 6.668, 12.134], [1.306, 0.767, 5.867], [0.179, 10.134, 6.162], [5.501, 9.601, 13.452], [0.671, 2.4, 7.84], [2.053, 8.296, 15.897], [3.73, 6.478, 6.691], [7.495, 7.1, 5.664], [4.61, 1.02, 9.951], [7.357, 3.101, 6.305], [10.438, 7.266, 19.01], [2.661, 0.006, 19.028], [7.45, 7.086, 24.173], [1.086, 3.694, 20.525], [4.646, 7.068, 15.973], [8.597, 1.836, 24.601], [5.036, 3.336, 18.977], [8.924, 3.587, 22.788], [7.786, 0.033, 18.723], [8.398, 0.5, 16.251], [3.347, 5.332, 24.599], [0.95, 3.583, 22.595], [0.911, 8.835, 24.554], [9.082, 1.768, 19.224], [6.453, 10.463, 17.088], [8.599, 8.834, 24.601], [6.233, 3.677, 20.441], [6.198, 3.588, 22.588], [3.681, 8.783, 19.167], [3.88, 1.752, 19.273], [1.22, 0.03, 20.49], [7.45, 3.586, 24.175], [3.353, 8.84, 24.598], [6.157, 8.837, 24.542], [4.789, 8.838, 23.068], [10.345, 5.291, 20.982], [10.041, 8.836, 23.079], [3.352, 1.836, 24.597], [6.88, 8.592, 16.491], [3.669, 3.586, 22.78], [9.985, 8.741, 17.033], [2.295, 8.678, 20.68], [10.205, 1.886, 20.917], [3.673, 7.087, 22.788], [10.292, 0.084, 19.03], [4.789, 1.838, 23.068], [7.453, 0.085, 24.174], [0.908, 1.838, 24.556], [10.04, 1.837, 23.08], [2.202, 3.585, 24.178], [6.469, 0.057, 20.518], [2.271, 5.198, 20.174], [8.922, 7.089, 22.783], [6.152, 5.337, 24.545], [2.202, 7.086, 24.179], [6.199, 7.085, 22.586], [0.952, 7.089, 22.594], [0.417, 2.911, 18.619], [3.672, 0.089, 22.781], [7.053, 5.429, 16.909], [7.575, 8.778, 20.605], [2.207, 0.086, 24.18], [1.303, 3.716, 16.085], [6.423, 7.0, 20.387], [5.269, 0.178, 18.868], [2.301, 1.993, 20.532], [5.042, 1.703, 20.993], [0.905, 5.34, 24.546], [5.229, 7.352, 18.738], [8.595, 5.339, 24.598], [4.786, 5.336, 23.07], [1.248, 6.883, 20.464], [6.156, 1.839, 24.542], [5.011, 8.866, 20.845], [5.21, 5.399, 20.997], [0.768, 7.152, 17.093], [10.254, 8.925, 20.952], [8.925, 0.086, 22.788], [0.951, 0.085, 22.599], [6.2, 0.085, 22.588], [9.128, 8.8, 19.237], [10.036, 5.339, 23.074], [0.998, 6.018, 15.073], [10.05, 9.777, 14.498], [9.903, 10.244, 16.008], [9.932, 0.512, 12.17], [6.413, 0.05, 14.441], [6.584, 1.968, 14.773], [1.353, 4.551, 14.368], [3.144, 4.438, 14.443], [4.31, 9.45, 17.026], [4.104, 9.413, 14.304], [10.276, 3.736, 14.206], [2.328, 7.399, 18.388], [9.742, 5.61, 17.336], [8.277, 5.218, 18.091], [2.904, 2.26, 17.51], [10.422, 9.523, 12.033], [0.65, 1.007, 16.392], [6.116, 1.812, 16.481], [5.18, 2.833, 14.12], [8.352, 3.484, 18.319], [3.721, 8.489, 15.734], [7.794, 3.274, 14.323], [9.158, 8.266, 12.294], [6.225, 7.107, 17.16], [8.865, 3.292, 11.948], [1.299, 2.443, 17.135], [7.486, 5.219, 19.909]]}, "structure_after_r2SCAN": {"cell_angstrom": [10.5, 10.5, 30.0], "elements": "O O O O Si O Si O O O O O Si O O Si Si Si O Si Si O O O Si O Si O O Si O O O Si O O O O O Si Si O O Si O O O O O Si Si O O O O O O Si Si O Si O O O Si Si O O Si O O Si O O Hf Hf O O O O O O O O O Hf Hf O Hf O Hf Hf Hf Hf O O Hf O Hf O O O O O O O O Hf Hf O Hf Hf Hf O O O Hf O O O O O O Hf O Hf O O O O O O Hf Hf O O O Hf O O O O Hf Hf O O V O O Ti V O O O O O O V O V O O O O V O O Ti O V O", "tags": "101100001101111010111001000011101101111100010001011101000000111001010010112112121122211212111222212212111212222211222221211211111212212111122212111111111111111111111111111", "positions_angstrom": [[4.956, 6.456, 10.739], [8.443, 6.073, 7.94], [8.012, 1.512, 20.296], [5.486, 10.433, 12.133], [9.724, 2.888, 8.421], [2.887, 0.908, 8.126], [4.263, 3.494, 7.093], [10.034, 6.24, 5.93], [0.518, 9.202, 10.355], [1.775, 9.056, 12.6], [4.219, 4.968, 6.427], [9.126, 5.524, 13.118], [3.407, 1.845, 9.358], [2.716, 5.07, 10.257], [3.479, 6.982, 12.847], [7.697, 0.242, 5.951], [2.655, 3.792, 11.242], [8.454, 5.959, 6.307], [6.878, 1.875, 11.048], [5.038, 6.688, 12.362], [4.665, 3.957, 13.34], [3.634, 6.554, 8.288], [2.22, 6.694, 6.124], [1.671, 4.156, 12.47], [1.938, 1.7, 7.039], [7.77, 4.581, 5.716], [6.352, 8.117, 6.21], [4.83, 7.526, 6.066], [9.148, 6.304, 10.562], [5.95, 0.58, 10.736], [7.62, 4.23, 9.885], [3.028, 2.708, 6.337], [8.893, 8.766, 9.032], [8.751, 5.322, 9.353], [8.655, 2.882, 7.234], [9.086, 2.009, 9.625], [6.024, 7.929, 12.796], [5.532, 5.33, 13.126], [2.324, 2.398, 10.452], [8.107, 2.832, 10.632], [7.491, 9.409, 8.594], [9.236, 10.458, 5.507], [0.541, 7.594, 8.025], [2.19, 7.594, 12.025], [6.641, 9.567, 5.478], [3.904, 3.24, 8.686], [10.012, 4.357, 9.056], [6.712, 9.941, 9.901], [6.643, 8.289, 7.793], [3.541, 6.412, 9.881], [9.137, 3.89, 13.38], [2.695, 7.66, 10.481], [7.672, 0.173, 7.585], [8.212, 6.801, 18.377], [0.144, 10.117, 7.792], [0.609, 8.67, 5.624], [5.844, 3.1, 6.922], [0.024, 8.908, 8.873], [0.727, 7.261, 6.424], [7.322, 1.73, 5.399], [9.713, 6.62, 12.051], [4.131, 3.542, 11.876], [0.847, 6.664, 12.101], [1.306, 0.767, 5.867], [0.179, 10.134, 6.162], [5.767, 9.455, 13.36], [0.671, 2.4, 7.84], [2.428, 8.015, 15.794], [3.73, 6.478, 6.691], [7.495, 7.1, 5.664], [4.612, 1.04, 10.007], [7.357, 3.101, 6.305], [10.88, 6.879, 18.84], [3.148, -0.376, 18.856], [7.953, 6.686, 23.971], [1.578, 3.305, 20.33], [5.062, 6.784, 15.744], [9.1, 1.437, 24.399], [5.534, 2.951, 18.78], [9.427, 3.188, 22.586], [8.256, -0.353, 18.548], [8.88, 0.188, 16.153], [3.85, 4.933, 24.397], [1.453, 3.184, 22.393], [1.414, 8.436, 24.352], [9.547, 1.376, 19.028], [6.925, 10.151, 16.87], [9.102, 8.435, 24.399], [6.736, 3.276, 20.237], [6.701, 3.189, 22.387], [4.132, 8.382, 18.987], [4.372, 1.375, 19.07], [1.69, -0.346, 20.287], [7.953, 3.186, 23.973], [3.856, 8.44, 24.396], [6.66, 8.438, 24.34], [5.292, 8.439, 22.866], [10.838, 4.896, 20.778], [10.544, 8.437, 22.877], [3.855, 1.437, 24.395], [7.315, 8.268, 16.328], [4.172, 3.186, 22.578], [10.39, 8.375, 16.863], [2.767, 8.286, 20.499], [10.699, 1.479, 20.713], [4.176, 6.687, 22.586], [10.772, -0.305, 18.818], [5.292, 1.438, 22.866], [7.956, -0.315, 23.972], [1.411, 1.438, 24.354], [10.544, 1.438, 22.878], [2.706, 3.185, 23.976], [6.945, -0.334, 20.313], [2.761, 4.804, 19.98], [9.425, 6.69, 22.581], [6.655, 4.937, 24.343], [2.706, 6.686, 23.977], [6.702, 6.685, 22.385], [1.454, 6.689, 22.392], [0.877, 2.527, 18.428], [4.175, -0.311, 22.579], [7.442, 5.065, 16.713], [8.046, 8.382, 20.42], [2.71, -0.314, 23.978], [1.681, 3.388, 15.932], [6.889, 6.611, 20.172], [5.765, -0.168, 18.653], [2.794, 1.622, 20.326], [5.526, 1.305, 20.788], [1.408, 4.941, 24.344], [5.675, 6.958, 18.529], [9.098, 4.939, 24.396], [5.289, 4.936, 22.868], [1.725, 6.487, 20.263], [6.66, 1.439, 24.34], [5.491, 8.476, 20.636], [5.713, 5.001, 20.791], [1.189, 6.792, 16.936], [10.73, 8.55, 20.754], [9.428, -0.314, 22.587], [1.454, -0.314, 22.397], [6.703, -0.314, 22.386], [9.584, 8.418, 19.058], [10.54, 4.94, 22.872], [1.268, 5.796, 14.976], [10.445, 9.475, 14.354], [10.357, 9.899, 15.888], [10.042, 0.405, 12.217], [6.76, -0.185, 14.355], [6.835, 1.804, 14.616], [1.609, 4.317, 14.29], [3.408, 4.25, 14.322], [4.725, 9.1, 16.889], [4.404, 9.248, 14.245], [10.513, 3.52, 14.142], [2.778, 6.997, 18.22], [10.147, 5.232, 17.173], [8.681, 4.831, 17.894], [3.365, 1.918, 17.321], [10.572, 9.427, 12.097], [1.126, 0.646, 16.218], [6.498, 1.528, 16.326], [5.433, 2.662, 13.93], [8.776, 3.085, 18.138], [4.093, 8.194, 15.594], [8.038, 3.145, 14.325], [9.289, 8.181, 12.342], [6.642, 6.756, 16.942], [8.97, 3.231, 11.924], [1.759, 2.09, 16.955], [7.981, 4.834, 19.723]]}, "run_times": ["melt and quench of 2 cells with the learned potential PET-MAD, 64 runs (171 atoms): 2,806 to 5,474 s each on 4 vCPUs (AMD EPYC, Intel Xeon).", "r²SCAN relaxation, 127 runs (171 atoms): 115 to 875 s each on 16 vCPUs (AMD EPYC, Intel Xeon).", "HSE06 single point, 4 runs (171 atoms): 516 to 1,240 s each on 16 vCPUs (AMD EPYC, Intel Xeon)."]}